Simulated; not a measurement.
{"material": "A free film of polar orthorhombic (Pca2₁) ZrO2 with (001) faces, 6 layers of cations thick, with its lattice free, with 1 × (OH⁻ added on the polarisation's positive face and H⁺ added on its negative one) in the cell", "series": ["A free film of polar orthorhombic (Pca2₁) ZrO2 with (001) faces, 6 layers of cations thick, with 1 × (OH⁻ added on the polarisation's positive face and H⁺ added on its negative one) in the cell. What changes is the strain.", "A free film of polar orthorhombic (Pca2₁) ZrO2 with (001) faces, 6 layers of cations thick, with its lattice free. What changes is what cancels the polarisation's bound charge.", "A free film of a compound in the phase polar orthorhombic (Pca2₁) with (001) faces, 6 layers of cations thick, with its lattice free, with 1 × (OH⁻ added on the polarisation's positive face and H⁺ added on its negative one) in the cell. What changes is the compound."], "method": "Plane-wave PAW DFT in VASP 6.6.1, with static nuclei and a 600 eV cutoff, on a neutral periodic film of Zr12O25H2 with 14 Å of vacuum and a dipole correction. It was cut from the crystal's r²SCAN+rVV10 structure (indexed on a cell of 5.273, 5.062 and 5.085 Å at 90.0°, 90.0° and 90.0°), with a face of 5.062 × 5.273 Å at 90.0°. Energies are on a 2×2 k-mesh that is shifted off Γ. Levels are on a 2×2 one with Γ, which can miss a band's edge, and so are HSE06's energies, as differences from r²SCAN+rVV10's. One-shot HSE06 is HSE06's energy and levels on r²SCAN+rVV10's orbitals, without self-consistency. There is no vibrational energy, substrate or electrode. It began as the film that was found at that lattice with the help of the learned potential PET-MAD, whose search is in its own record, and r²SCAN+rVV10 then relaxed its atoms and its face's cell, with steps from PET-MAD. Areas are those before that, and its bonds are compared with the crystal's with that strain undone. Every atom was free, with no symmetry. The other functionals' values are single points on that structure and on its crystal's. By our own marks, a film keeps its phase if at most a twentieth of its middle layers' bonds break, as few are new, and as vectors they lie within 0.35 Å of the crystal's on average. A bond that moves by over 1.2 Å counts as broken.", "known_errors": ["We have no measured energy for this sort of ending.", "The crystals' ionisation energies in HSE06, one-shot or self-consistent, against 9 from photoemission on oxides and GaN: 7% off on average (our mark is 10%), and 3 are too large in size; the changes between them are 71% off (mark 50%), and 24 of 27 go the right way. This missed our marks.", "A search with twice the effort, from another seed, found a lower form, by over 0.02 J/m², in 3 of 34 films with an ending or moved ions that keep their phase. The largest gain was 0.09 J/m², or 8% of their mean surface energy.", "The records give the forms so found, but a film with no such start may have missed as much.", "With hydrogen on the faces, the levels depend on which of several nearly tied arrangements is lowest. In 33 of our first 94 watered films with several forms, those within 0.1 eV of each other differed by over 0.5 eV in the vacuum's step, and by up to 1.9 eV, or 30% of an ionisation energy.", "In PBEsol, Quantum ESPRESSO's energies for each area differ from VASP's by 1.1% on average, in 82 of our bare films.", "On average over the 319 of our bare ZrO2 films that had both, one-shot HSE06 differs from self-consistent HSE06 by 0.2% in the energy for each area, +0.05 eV (+0.6%) in the ionisation energy and +0.12 eV (+2.4%) in the gap."], "doubts": ["Some of these results are doubtful; see the notes after them."], "thickness_at_the_crystal's_density_nm": 1.53, "r²SCAN+rVV10_phase": "Of the 42 bonds that its middle has as cut, it has broken 0, and it has made 0 new. As vectors they lie 0.07 Å from the crystal's. The coordination there is 6.7. So it keeps its phase.", "energies": {"about": "The film's energy over that of its crystal and the gases, for the area of its two faces, so it's their mean. The cell takes up 1 H2O, as free molecules at 0 K.", "surface_energy_J_per_m2": {"r²SCAN+rVV10": 1.375, "r²SCAN": 1.196, "PBEsol": 1.111, "LDA": 1.207, "one-shot HSE06": 1.133, "HSE06": 1.132, "spread_as_percent_of_the_main_value": 19}, "the_compound's_usual_phase": "monoclinic (P2₁/c)", "the_film's_energy_over_that_phase's_crystal_and_the_gases_meV_per_cation": {"r²SCAN+rVV10": 416.6, "r²SCAN": 381.9, "PBEsol": 360.8, "LDA": 375.2, "one-shot HSE06": 377.1, "HSE06": 376.9}, "its_own_crystal's_part_of_that_meV_per_cation": {"r²SCAN+rVV10": 34.8, "r²SCAN": 50.0, "PBEsol": 52.3, "LDA": 40.1, "one-shot HSE06": 62.4, "HSE06": 62.7}, "energy_of_the_change_from_the_bare_film_eV": {"for": "each pair of charges", "r²SCAN+rVV10": 0.512, "r²SCAN": 0.842, "PBEsol": 0.832, "LDA": 0.183, "one-shot HSE06": 1.242, "HSE06": 1.236, "methods_agree_on_the_sign": "yes"}}, "r²SCAN+rVV10_stress": {"principal_strains_percent": [1.17, -1.66], "energy_gained_by_freeing_the_lattice_meV_per_cation": 10.8}, "r²SCAN+rVV10_polarisation": {"the_crystal's_bound_charge_by_formal_charges": "0.91 e on each face of the cell (55 μC/cm²), positive on the bottom", "opposite_charge_of_the_moved_ions_e": 1, "cations'_mean_shift_against_the_anions_along_x_y_and_the_normal_A": {"in_the_crystal": [0.0, 0.0, -0.289], "in_the_film's_middle": [0.002, -0.002, -0.321]}, "about_that_shift": "The film's is the crystal's, plus the mean change in each middle cation's offset from the centre of the 8 anions that are its nearest in the unstrained crystal.", "that_shift_in_the_middle_along_the_crystal's_as_percent_of_it": 111}, "levels_eV": {"the_top's_vacuum_over_the_bottom's": {"r²SCAN+rVV10": 0.0, "r²SCAN": 0.0, "PBEsol": -0.03, "LDA": -0.03, "HSE06": -0.06}, "about_the_edges": "Against the vacuum beside each face. The film's own edges are its last filled and first empty levels, wherever in the film they lie. The crystal's edges are those of the bulk, placed by the mean potential at the middle layers' cations, so they leave out surface states and confinement.", "the_film's_own_edges": {"r²SCAN+rVV10": {"top": {"ionisation_energy": 6.4, "electron_affinity": 2.73}, "bottom": {"ionisation_energy": 6.41, "electron_affinity": 2.74}, "gap": 3.67}, "one-shot HSE06": {"top": {"ionisation_energy": 7.18, "electron_affinity": 2.25}, "bottom": {"ionisation_energy": 7.19, "electron_affinity": 2.26}, "gap": 4.93}, "HSE06": {"top": {"ionisation_energy": 7.14, "electron_affinity": 2.25}, "bottom": {"ionisation_energy": 7.2, "electron_affinity": 2.3}, "gap": 4.89}}, "the_crystal's_edges": {"r²SCAN+rVV10": {"top": {"ionisation_energy": 6.7, "electron_affinity": 2.32}, "bottom": {"ionisation_energy": 6.72, "electron_affinity": 2.33}, "gap": 4.38}, "one-shot HSE06": {"top": {"ionisation_energy": 7.45, "electron_affinity": 1.84}, "bottom": {"ionisation_energy": 7.46, "electron_affinity": 1.85}, "gap": 5.61}, "HSE06": {"top": {"ionisation_energy": 7.4, "electron_affinity": 1.89}, "bottom": {"ionisation_energy": 7.45, "electron_affinity": 1.95}, "gap": 5.51}}}, "r²SCAN+rVV10_structure": {"about": "Coordinations are Hoppe's effective ones, with their weighted bond lengths. An anion's charge is Bader's, with its hydrogens'. A face's anions are those down to 1.2 Å under its outer layer of cations.", "space_group_within_0.05_A": "P1", "its_cut_leaves_two_like_faces": false, "the_crystal": {"coordination": 6.8, "bond_A": 2.148, "bader_charge_e": 2.68, "anions": ["4 O on 3 cations at 2.12 Å, -1.33 e", "4 O on 4 cations at 2.19 Å, -1.35 e"]}, "layers_of_cations_from_the_top": {"coordination": [5.7, 6.6, 6.8, 6.7, 6.8, 5.6], "bond_A": [2.108, 2.146, 2.146, 2.145, 2.15, 2.094], "bader_charge_e": [2.63, 2.68, 2.68, 2.68, 2.68, 2.64]}, "spacings_between_them_A": [2.511, 2.56, 2.53, 2.535, 2.442], "their_changes_from_the_crystal's_percent": [-1.2, 0.7, -0.5, -0.3, -3.9], "each_face's_anions_and_any_foreign_ones_inside": {"top": ["1 O on 2 cations at 2.01 Å, -1.24 e", "2 O on 3 cations at 2.17 Å, -1.35 e", "1 OH on 2 cations at 2.20 Å, -0.69 e"], "bottom": ["2 O on 2 cations at 2.00 Å, -1.29 e", "1 O on 4 cations at 2.22 Å, -1.37 e", "1 OH on 2 cations at 2.24 Å, -0.71 e"]}, "cell_A": [[5.009, -0.059, 0.0], [-0.061, 5.303, 0.0], [0.0, 0.0, 30.0]], "fractional_positions": {"H": "0.5529 0.3802 0.7663; 0.2755 0.3901 0.2337", "O": "0.4706 0.2736 0.7440; 0.5127 0.7668 0.7393; 0.9237 0.3616 0.6816; 0.0562 0.8575 0.6799; 0.4486 0.2261 0.6586; 0.5319 0.7312 0.6551; 0.9185 0.1215 0.5943; 0.0706 0.6208 0.5936; 0.4554 0.2593 0.5739; 0.5366 0.7597 0.5727; 0.0732 0.8652 0.5101; 0.9211 0.3651 0.5093; 0.4535 0.2273 0.4891; 0.5391 0.7291 0.4875; 0.0797 0.6155 0.4269; 0.9154 0.1172 0.4255; 0.4519 0.2550 0.4048; 0.5409 0.7566 0.4019; 0.8959 0.3885 0.3456; 0.0770 0.8711 0.3456; 0.4285 0.2345 0.3222; 0.5216 0.7318 0.3130; 0.8670 0.0977 0.2747; 0.0577 0.6289 0.2574; 0.4160 0.2654 0.2373", "Zr": "0.7006 0.0097 0.7001; 0.2886 0.5322 0.6991; 0.7360 0.4552 0.6169; 0.2570 0.9611 0.6150; 0.2702 0.5253 0.5307; 0.7281 0.0242 0.5305; 0.7284 0.4576 0.4464; 0.2602 0.9608 0.4461; 0.2649 0.5257 0.3631; 0.7217 0.0298 0.3604; 0.2250 0.9654 0.2806; 0.7307 0.4429 0.2801"}}, "notes_on_the_results": {"doubts": ["The bare film leaves this phase, so the energy of the change from it includes that, and is only rough. "]}, "run_times": ["a search of the faces with the learned potential PET-MAD, 5 runs (36 to 39 atoms): 201 to 636 s each on 16 vCPUs (AMD EPYC, Intel Xeon).", "relaxations with the learned potential PET-MAD, 3 runs (36 to 39 atoms): 22 to 82 s each on 8 vCPUs (AMD EPYC, Intel Xeon).", "a film's PBEsol single point in Quantum ESPRESSO (36 atoms): 643 s on 16 vCPUs (AMD EPYC).", "a crystal's PBEsol single point in Quantum ESPRESSO (12 atoms): 27 s on 8 vCPUs (Intel Xeon)."]}